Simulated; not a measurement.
{"material": "Rh(111) on YPO₄(100) (zircon structure)", "family": "metal films on oxides and halides", "design": {"metal": "Rh(111)", "substrate": "YPO4(100)"}, "interface": "Rh(111) on YPO₄(100) (zircon structure)", "metal_structure": "fcc", "model": "A clean film on a clean face, at 0 K. It is strained to a common cell with at least six of its atoms to a layer, and never to a smaller one or a multiple of that, even where the two lattices match, so it usually meets the face at many different sites. The work of adhesion is the work to part them, or twice the metal's surface energy if that is less. The contact angle follows from it by the Young–Dupré equation.", "method": "r²SCAN+rVV10 with PAW at 450 eV, in the DFT code. The learned potential PET-MAD searched for the face's reconstruction and the film's placing, and DFT relaxed the lowest that it found, with the ceramic's lower half held and the film's outer layers rigid. There is no dipole correction. Each material's crystal and surface energy, and an insulator's band edges, were calculated once beforehand, and aren't among this design's timed runs.", "check_against_measurements": {"summary": "The work of adhesion was compared with published wetting, mostly read at second hand (Harding 1970, Ogino 1973, Li 1992, Gladkikh 2015, and others). Nearly all is of liquid drops, whose works were divided by 0.78, the median ratio of the liquids' measured tensions to the calculated surface energies. On 46 pairs, changes were 0.73 J/m² off, against 0.84 for predicting none, but changes of substrate alone were no better than predicting none, and Fe, Co and Ni on silica came out about 1 J/m² too low. So the least change is supported only for a change of metal. A single contact angle, fitted to all pairs, does better, at 0.60. Pairs that reacted in the laboratory were left out, though some are allowed here, such as Ti on MgO. The angle was not scored, and the height and the barrier are unchecked. Three pairs that were found later, on Y₂O₃ and BaTiO₃, were missed by 0.4 to 0.6 J/m², and leave those figures nearly as they are. Only 16 of the listed crystals were compared, so the rest are unchecked, as are films of Sb, Bi and compounds.", "properties": {"work of adhesion": {"bar": "missed, with an error in a change of 0.73 J/m² where at most 0.45 was allowed, and 73% of signs right where 80% were needed", "least_change_taken_as_resolved": "0.8 J/m²"}}, "failed": {"a work of adhesion's change between two substrates": "an error in a change of 0.68 J/m², against a bar of 0.45 and 0.60 for predicting no change"}}, "work_of_adhesion_J_per_m2": 0.96, "work_to_part_J_per_m2": 0.96, "work_to_part_before_sides_relax_J_per_m2": 1.16, "work_to_part_by_PET_MAD_J_per_m2": 0.47, "given_back_as_sides_relax_J_per_m2": {"film": 0.03, "ceramic": 0.18}, "contact_angle_degrees": 130, "metal_surface_energy_J_per_m2": 2.67, "ceramic_surface_energy_mean_of_both_faces_J_per_m2": 0.93, "first_layer_above_highest_ceramic_atom_angstrom": 2.1, "first_layer_to_nearest_ceramic_atom": {"Rh–O": {"least_angstrom": 2.12, "mean_angstrom": 2.88, "film_atoms": 14, "film_atoms_near_the_least": 4, "near_means_within_angstrom": 0.35}, "Rh–P": {"least_angstrom": 3.31, "mean_angstrom": 3.78, "film_atoms": 14, "film_atoms_near_the_least": 4, "near_means_within_angstrom": 0.35}, "Rh–Y": {"least_angstrom": 3.31, "mean_angstrom": 3.7, "film_atoms": 14, "film_atoms_near_the_least": 4, "near_means_within_angstrom": 0.35}}, "in_the_top_angstrom_of_a_cell_of_the_bare_face": "2 O", "area_angstrom2": 82.8, "film_principal_strains": [-0.0193, -0.0297], "angle_as_laid_between_film_shortest_in_plane_bond_and_face_shortest_repeat_degrees": 10.8, "k_mesh": [4, 2, 1], "electron_barrier_with_HSE06_edges_eV": 4.03, "ceramic_HSE06_gap_on_its_mesh_eV": 7.91, "barrier_range_over_the_middle_atoms_eV": 0.14, "barrier_definition": "The bulk's HSE06 conduction edge, lined up on the electrostatic potential at the slab's middle atoms, less the slab's r²SCAN+rVV10 Fermi level. The range is the span of those atoms' line-ups. That span is between single sites of a thin, relaxed slab, and isn't the mean's error. In 173 test designs the innermost atoms alone moved the mean by at most about 0.25 eV.", "bulk_HSE06_and_r2SCAN_edges_seconds_on_16_CPUs": 46, "crystals": ["YPO₄ is indexed in I41/amd, with a = 6.876 Å, c = 6.019 Å, as DFT relaxed it. It started from the Crystallography Open Database's entry 1530427, which PET-MAD relaxed first."], "structure_relaxed_by_PET_MAD": {"cell_angstrom": [[0.0, 6.876, 0.0], [-12.038, 0.0, 0.0], [0.0, 0.0, 28.936]], "elements": ["O", "O", "O", "O", "P", "P", "O", "O", "O", "O", "O", "O", "Y", "Y", "Y", "Y", "P", "P", "O", "O", "O", "O", "O", "O", "O", "O", "O", "O", "P", "P", "O", "O", "O", "O", "O", "O", "Y", "Y", "Y", "Y", "P", "P", "O", "O", "O", "O", "O", "O", "O", "O", "O", "O", "P", "P", "O", "O", "O", "O", "O", "O", "Y", "Y", "Y", "Y", "P", "P", "O", "O", "O", "O", "O", "O", "Rh", "Rh", "Rh", "Rh", "Rh", "Rh", "Rh", "Rh", "Rh", "Rh", "Rh", "Rh", "Rh", "Rh", "Rh", "Rh", "Rh", "Rh", "Rh", "Rh", "Rh", "Rh", "Rh", "Rh", "Rh", "Rh", "Rh", "Rh", "Rh", "Rh", "Rh", "Rh", "Rh", "Rh", "Rh", "Rh", "Rh", "Rh", "Rh", "Rh", "Rh", "Rh", "Rh", "Rh", "Rh", "Rh", "Rh", "Rh", "Rh", "Rh", "Rh", "Rh", "Rh", "Rh", "Rh", "Rh"], "positions_angstrom": [[-2.498, 3.437, 5.5], [-8.517, 3.437, 5.5], [-2.018, 6.876, 5.5], [-8.037, 6.876, 5.5], [-1.488, 3.439, 6.621], [-7.507, 3.439, 6.621], [-4.031, 1.187, 6.608], [-10.05, 1.187, 6.608], [-0.482, 2.251, 6.607], [-6.501, 2.251, 6.607], [-0.484, 4.627, 6.606], [-6.502, 4.627, 6.606], [-4.421, 3.438, 6.745], [-10.44, 3.438, 6.745], [-6.113, 0.0, 6.743], [-0.094, 0.0, 6.743], [-3.027, 6.876, 6.622], [-9.046, 6.876, 6.622], [-4.032, 5.688, 6.609], [-10.051, 5.688, 6.609], [-2.133, 0.0, 7.91], [-8.152, 0.0, 7.91], [-2.38, 3.438, 7.911], [-8.399, 3.438, 7.911], [-5.48, 6.876, 8.936], [-11.499, 6.876, 8.936], [-5.053, 3.439, 8.935], [-11.072, 3.439, 8.935], [-4.514, 0.0, 10.14], [-10.533, 0.0, 10.14], [-0.959, 4.644, 10.14], [-6.978, 4.644, 10.14], [-3.556, 5.671, 10.14], [-9.574, 5.671, 10.14], [-3.556, 1.206, 10.14], [-9.574, 1.206, 10.14], [-1.505, 0.0, 10.14], [-7.524, 0.0, 10.14], [-3.009, 3.438, 10.14], [-9.028, 3.438, 10.14], [-6.019, 3.438, 10.14], [0.0, 3.438, 10.14], [-0.959, 2.233, 10.14], [-6.978, 2.233, 10.14], [-5.06, 3.431, 11.359], [-11.085, 3.442, 11.366], [-5.467, 6.872, 11.365], [-11.492, 6.883, 11.358], [-2.424, 3.432, 12.371], [-8.462, 3.406, 12.379], [-2.091, 6.865, 12.376], [-8.09, 6.895, 12.378], [-1.473, 3.401, 13.58], [-7.474, 3.454, 13.555], [-4.03, 1.193, 13.585], [-10.016, 1.184, 13.617], [-0.483, 2.223, 13.578], [-6.536, 2.235, 13.615], [-0.535, 4.62, 13.646], [-6.496, 4.64, 13.509], [-4.475, 3.435, 13.597], [-10.492, 3.425, 13.631], [-6.06, 6.872, 13.63], [-0.04, 6.858, 13.598], [-3.041, 6.89, 13.585], [-9.078, 6.842, 13.554], [-3.982, 5.673, 13.641], [-10.056, 5.657, 13.501], [-2.034, 0.083, 14.741], [-8.129, -0.128, 14.754], [-2.482, 3.326, 14.733], [-8.422, 3.547, 14.757], [-2.701, 2.97, 16.824], [-1.854, 7.376, 16.832], [-0.963, 4.927, 16.896], [-5.292, 3.453, 16.815], [-4.452, 0.991, 16.825], [-3.592, 5.41, 16.897], [-7.876, 3.939, 16.815], [-6.99, 1.492, 16.912], [-6.123, 5.899, 16.874], [-10.466, 4.432, 16.866], [-9.607, 1.972, 16.911], [-8.723, 6.407, 16.812], [-12.138, 2.467, 16.833], [-11.307, 6.891, 16.818], [-2.414, 4.436, 19.07], [-1.565, 1.968, 19.016], [-0.694, 6.408, 19.05], [-4.995, 4.928, 19.069], [-4.123, 2.48, 19.017], [-3.279, 6.898, 19.062], [-7.582, 5.403, 19.028], [-6.719, 2.968, 19.056], [-5.852, 7.388, 19.06], [-10.135, 5.923, 19.03], [-9.301, 3.457, 19.068], [-8.432, 0.996, 19.078], [-11.876, 3.95, 19.062], [-11.017, 1.493, 19.061], [-2.13, 5.919, 21.249], [-1.27, 3.463, 21.249], [-0.41, 1.008, 21.249], [-4.709, 6.41, 21.249], [-3.85, 3.955, 21.249], [-2.99, 1.499, 21.249], [-7.289, 6.902, 21.249], [-6.429, 4.446, 21.249], [-5.569, 1.99, 21.249], [-9.868, 7.393, 21.249], [-9.008, 4.937, 21.249], [-8.149, 2.481, 21.249], [-11.588, 5.428, 21.249], [-10.728, 2.972, 21.249], [-2.703, 2.972, 23.436], [-1.843, 7.393, 23.436], [-0.984, 4.937, 23.436], [-5.283, 3.463, 23.436], [-4.423, 1.008, 23.436], [-3.563, 5.428, 23.436], [-7.862, 3.955, 23.436], [-7.002, 1.499, 23.436], [-6.142, 5.919, 23.436], [-10.442, 4.446, 23.436], [-9.582, 1.99, 23.436], [-8.722, 6.41, 23.436], [-12.161, 2.481, 23.436], [-11.302, 6.902, 23.436]]}, "structure_relaxed_by_DFT": {"cell_angstrom": [[0.0, 6.876, 0.0], [-12.038, 0.0, 0.0], [0.0, 0.0, 28.936]], "elements": ["O", "O", "O", "O", "P", "P", "O", "O", "O", "O", "O", "O", "Y", "Y", "Y", "Y", "P", "P", "O", "O", "O", "O", "O", "O", "O", "O", "O", "O", "P", "P", "O", "O", "O", "O", "O", "O", "Y", "Y", "Y", "Y", "P", "P", "O", "O", "O", "O", "O", "O", "O", "O", "O", "O", "P", "P", "O", "O", "O", "O", "O", "O", "Y", "Y", "Y", "Y", "P", "P", "O", "O", "O", "O", "O", "O", "Rh", "Rh", "Rh", "Rh", "Rh", "Rh", "Rh", "Rh", "Rh", "Rh", "Rh", "Rh", "Rh", "Rh", "Rh", "Rh", "Rh", "Rh", "Rh", "Rh", "Rh", "Rh", "Rh", "Rh", "Rh", "Rh", "Rh", "Rh", "Rh", "Rh", "Rh", "Rh", "Rh", "Rh", "Rh", "Rh", "Rh", "Rh", "Rh", "Rh", "Rh", "Rh", "Rh", "Rh", "Rh", "Rh", "Rh", "Rh", "Rh", "Rh", "Rh", "Rh", "Rh", "Rh", "Rh", "Rh"], "positions_angstrom": [[-2.498, 3.437, 5.5], [-8.517, 3.437, 5.5], [-2.018, 6.876, 5.5], [-8.037, 6.876, 5.5], [-1.488, 3.439, 6.621], [-7.507, 3.439, 6.621], [-4.031, 1.187, 6.608], [-10.05, 1.187, 6.608], [-0.482, 2.251, 6.607], [-6.501, 2.251, 6.607], [-0.484, 4.627, 6.606], [-6.502, 4.627, 6.606], [-4.421, 3.438, 6.745], [-10.44, 3.438, 6.745], [-6.113, 0.0, 6.743], [-0.094, 0.0, 6.743], [-3.027, 6.876, 6.622], [-9.046, 6.876, 6.622], [-4.032, 5.688, 6.609], [-10.051, 5.688, 6.609], [-2.133, 0.0, 7.91], [-8.152, 0.0, 7.91], [-2.38, 3.438, 7.911], [-8.399, 3.438, 7.911], [-5.48, 6.876, 8.936], [-11.499, 6.876, 8.936], [-5.053, 3.439, 8.935], [-11.072, 3.439, 8.935], [-4.514, 0.0, 10.14], [-10.533, 0.0, 10.14], [-0.959, 4.644, 10.14], [-6.978, 4.644, 10.14], [-3.556, 5.671, 10.14], [-9.574, 5.671, 10.14], [-3.556, 1.206, 10.14], [-9.574, 1.206, 10.14], [-1.505, 0.0, 10.14], [-7.524, 0.0, 10.14], [-3.009, 3.438, 10.14], [-9.028, 3.438, 10.14], [-6.019, 3.438, 10.14], [0.0, 3.438, 10.14], [-0.959, 2.233, 10.14], [-6.978, 2.233, 10.14], [-5.053, 3.429, 11.346], [-11.079, 3.444, 11.353], [-5.473, 6.871, 11.353], [-11.499, 6.885, 11.346], [-2.437, 3.446, 12.348], [-8.475, 3.413, 12.356], [-2.08, 6.867, 12.35], [-8.078, 6.898, 12.356], [-1.478, 3.413, 13.551], [-7.474, 3.46, 13.523], [-4.032, 1.199, 13.54], [-10.014, 1.198, 13.575], [-0.486, 2.236, 13.537], [-6.542, 2.237, 13.579], [-0.543, 4.633, 13.622], [-6.496, 4.645, 13.46], [-4.48, 3.436, 13.599], [-10.492, 3.442, 13.623], [-6.063, 6.87, 13.623], [-0.037, 6.875, 13.6], [-3.04, 6.899, 13.553], [-9.081, 6.851, 13.521], [-3.976, 5.678, 13.621], [-10.059, 5.667, 13.458], [-2.038, 0.101, 14.712], [-8.143, -0.12, 14.731], [-2.481, 3.333, 14.709], [-8.415, 3.556, 14.731], [-2.689, 2.97, 16.792], [-1.858, 7.364, 16.796], [-0.962, 4.92, 16.882], [-5.28, 3.454, 16.817], [-4.443, 0.995, 16.835], [-3.583, 5.411, 16.887], [-7.871, 3.929, 16.785], [-6.984, 1.488, 16.885], [-6.12, 5.901, 16.85], [-10.46, 4.432, 16.849], [-9.599, 1.967, 16.884], [-8.713, 6.407, 16.784], [-12.139, 2.461, 16.842], [-11.3, 6.886, 16.817], [-2.408, 4.439, 19.048], [-1.553, 1.972, 19.001], [-0.686, 6.404, 19.035], [-4.99, 4.922, 19.061], [-4.12, 2.476, 19.009], [-3.272, 6.894, 19.045], [-7.571, 5.407, 19.009], [-6.713, 2.966, 19.038], [-5.848, 7.382, 19.051], [-10.131, 5.913, 19.013], [-9.292, 3.454, 19.046], [-8.426, 0.999, 19.052], [-11.866, 3.943, 19.056], [-11.008, 1.485, 19.055], [-2.126, 5.919, 21.231], [-1.266, 3.463, 21.231], [-0.406, 1.007, 21.231], [-4.705, 6.41, 21.231], [-3.845, 3.954, 21.231], [-2.986, 1.499, 21.231], [-7.285, 6.902, 21.231], [-6.425, 4.446, 21.231], [-5.565, 1.99, 21.231], [-9.864, 7.393, 21.231], [-9.004, 4.937, 21.231], [-8.145, 2.481, 21.231], [-11.584, 5.428, 21.231], [-10.724, 2.972, 21.231], [-2.699, 2.972, 23.418], [-1.839, 7.393, 23.418], [-0.979, 4.937, 23.418], [-5.278, 3.463, 23.418], [-4.419, 1.007, 23.418], [-3.559, 5.428, 23.418], [-7.858, 3.954, 23.418], [-6.998, 1.499, 23.418], [-6.138, 5.919, 23.418], [-10.437, 4.446, 23.418], [-9.578, 1.99, 23.418], [-8.718, 6.41, 23.418], [-12.157, 2.481, 23.418], [-11.297, 6.902, 23.418]]}, "run_times": ["search of a film's placings with PET-MAD (128 atoms): 156 s on 16 vCPUs (AMD EPYC).", "r²SCAN+rVV10 relaxation of a slab, 5 runs (56 to 128 atoms): 42 to 371 s each on 16 vCPUs (AMD EPYC).", "r²SCAN+rVV10 levels of a slab (128 atoms): 69 s on 16 vCPUs (AMD EPYC)."]}